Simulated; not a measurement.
{"formula": "Fe2Al", "space_group": "C2/m", "property": "magnetocrystalline anisotropy and orbital moments", "method": {"name": "r²SCAN with spin–orbit coupling, in the projected form, by second variation, summed by tetrahedra, without the spins' canting", "program": "dft", "known_error": "On 20 ferromagnetic metals in our tests, given their measured structures and orders, it had the measured easy direction for 16 and the anisotropy constant within a factor of two for 10, but another order can reverse its sign. r²SCAN has no unique form for spins that can tilt. On 60 random magnets with small cells, in the DFT code but with smearing, older PAW data and coarser k-meshes, the spin–orbit part in its multicollinear form, which we trust less, differed from the projected form's by a median of 21%, and had the other sign for 6."}, "notes": ["The anisotropy field is 2K/M, the magnetic hardness is √(K/μ₀M²), and the bound on the energy product is for a coercivity as large as that field.", "The anisotropy is for 0 K, and includes the dipolar energy. We haven't tested the orbital moments against measurements.", "An element's sites are numbered as they come in the structure.", "The remaining notes are on the crystal's structure and ground state.", "r²SCAN puts the magnetic metals Cr, Fe and Co too low in energy beside many of their compounds, so one that has been made can seem unstable, most of all where that element is among its competing phases.", "r²SCAN can give a metal moments that are too large, or that the real one lacks, and can choose the wrong order."], "structure": {"cell": {"a": 9.232, "b": 3.084, "c": 5.557, "beta": 108.35}, "sites": [["Fe", "4i", 0.0089, 0, 0.243], ["Fe", "4i", 0.338, 0, 0.9267], ["Al", "4i", 0.3386, 0, 0.4011]], "relaxed_in": "r²SCAN", "starting_structure": "a calculated one from the Alexandria database"}, "values": {"anisotropy_constant_MJ_per_m3": 0.53, "anisotropy_energy_meV_per_magnetic_atom": 0.063, "easy_axis": "[1 0 −0.91]", "hard_axis": "b", "direction_is_clear_of_the_k_point_error": true, "anisotropy_field_T": 0.86, "magnetic_hardness_parameter": 0.52, "bound_on_the_energy_product_kJ_per_m3": 490, "spin_magnetisation_T": 1.57, "orbital_moments_μB": {"spins along [1 0 −0.91]": {"Fe1": 0.061, "Fe2": 0.06, "Al": -0.003}, "spins along [0.44 0 1]": {"Fe1": 0.056, "Fe2": 0.054, "Al": -0.001}}}, "ground_state": {"method": "r²SCAN", "program": "dft", "energy_above_hull_meV_per_atom": 52, "magnetic_order": "ferromagnetic"}, "notes_on_the_results": {"notes": ["Spin–orbit coupling is added to the collinear state by second variation. In r²SCAN the spin moments within atomic spheres are Fe1 2.63, Fe2 2.72, Al −0.10 μB.", "The easiest direction is [1 0 −0.91]. Spins along [0.44 0 1] cost 0.063 meV per magnetic atom more, and along b, the hardest, 0.093. The barrier between the first two is K = 0.53 MJ/m³, to within about 0.02 from the k-points and how they are summed.", "In meV per magnetic atom, the energy along [0.44 0 1] less that along [1 0 −0.91] is made of +0.0346 from spin–orbit coupling in second variation with smearing, +0.0008 from removing the smearing and +0.0272 from the dipolar fields between the atoms (without a sample's shape). Half the change in each element's spin–orbit energy is Fe +0.0329, Al +0.0009. That splits what two elements cause together equally between them, and would add up to the first part if second order were exact.", "Orbital moments are means over a site's atoms, projected on orthogonalised (Löwdin) atomic orbitals, in second variation, and positive where parallel to the atom's spin.", "The dipolar part is summed over the spin density of the run without spin–orbit coupling. It leaves out each atom's field on itself, taking an atom to be all the points that lie nearest to it. With touching spheres as the atoms, it would be +0.0264 meV per magnetic atom, in place of +0.0272.", "In its projected form, r²SCAN sees the spin density only along the direction that is being tested, so a tilt of the spins away from that direction has no exchange field. Symmetry lets the spins cant when they lie along some of these directions. The projected form leaves out the energy of that canting, which can exceed the whole anisotropy, and reverse its sign.", "The finest k-mesh has 4,200 points. The directions' energies are summed on it by tetrahedra, which have no smearing but converge more slowly with the k-mesh. The density, the spin and orbital moments and the elements' shares have a Gaussian smearing of 0.1 eV. The PAW data and the cutoff, of 561 eV, are the defaults of the DFT code.", "The remaining notes are on the crystal's structure and ground state.", "The crystal lies 52 meV per atom above another structure of this formula, one from Alexandria in space group P-3m1."]}, "run_times": {"this_property": ["r²SCAN single point (6 atoms, 525 k-points, spin-polarised): 59 s on 4 vCPUs (Intel Xeon).", "NumPy and SciPy, dipolar sum over the spin density: 7 s on 4 vCPUs (Intel Xeon).", "r²SCAN single point with force-theorem magnetic anisotropy, continued from the converged state (6 atoms, 525 k-points, 4,200-point k-mesh for the non-self-consistent bands, spin-polarised): 9.3 min on 4 vCPUs (Intel Xeon).", "Together these used 42 vCPU-minutes."]}}